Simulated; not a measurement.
{"formula": "Ta5N6", "space_group": "P6_3/mcm", "property": "lattice thermal conductivity", "of": {"temperature_K": 600}, "method": {"name": "the phonons' Boltzmann equation with three-phonon, four-phonon and isotope scattering but none by electrons, and wave-like tunnelling between branches, on forces from r²SCAN", "program": "The DFT code, phono3py 4.13 and FourPhonon 1.3, with our own scripts for the force constants", "known_error": "In our test on six metals, against the lattice's part in published calculations that have the electrons' scattering, three came within 15% and three were about 2 to 4 times too high, and four carbides and nitrides that we checked for their high values were 4 to 9 times too high."}, "notes": ["The conductivity is a mean over directions, for the perfect lattice as it is at 0 K, whether or not that survives to this temperature.", "The force constants were fitted to the forces in 48 randomly displaced supercells, without the long-range forces of Born charges, which need a gap.", "In r²SCAN the crystal has no gap, or one of under 0.1 eV. Heat that electrons carry, which is most of a good metal's, is left out, and so is their scattering of phonons. In our test, InAs, InSb and black phosphorus, whose calculated gaps are under 0.1 eV, came within 13% of their measured conductivities. Cu, TiC and θ-TaN came within 15% of the lattice's part in published calculations that have that scattering, but W was 4 times as high. Al was about 2 to 3.5 times as high as published even without it. TiN, HfN, TaC and NbC, which were checked for their high values, were 4 to 9 times as high as published lattice parts.", "The strongest bonds set the cubic forces' share, which says little of a loosely held atom.", "The carriers' medians are weighted by the heat that each mode carries, and that of the free path needn't be the product of the other two. These medians follow whichever modes still carry the heat, so more scattering can raise them.", "Branches are counted from the lowest at each wavevector.", "The phonons' mesh has 405 wavevectors, and a listed mode's share of the heat is that of all its equivalent wavevectors together. The modes nearest Γ also stand for the longer waves that the mesh misses, so their shares, and those of the lowest frequencies, depend on the mesh. The four-phonon rates are sampled at random, so the lifetime and share of a mode that is scattered mostly that way can be far off.", "Tunnelling between branches is in the conductivity, and is left out of the shares of the heat and of the medians. Tunnelling isn't calculated again for any figure in grains, with one isotope or without four-phonon scattering.", "The grains' walls are taken to scatter every phonon.", "The heat capacity and the diffusivity too are the vibrations' alone.", "The supercells' electrons are smeared by 0.2 eV, which weakens any anomaly that comes from the Fermi surface.", "Wavevectors q are in the reciprocal axes of the conventional cell.", "The values leave out spin–orbit coupling."], "caution": "Some of these results are doubtful; see the notes after them.", "structure": {"cell": {"a": 5.185, "c": 10.421}, "sites": [["Ta", "4d", "1/3", "2/3", 0], ["Ta", "6g", 0.3241, 0, 0.25], ["N", "12k", 0.3414, 0, 0.6214]], "relaxed_in": "r²SCAN", "starting_structure": "a measured one from the Crystallography Open Database"}, "values": {"conductivity_W_per_m_K": 4.7, "conductivity_by_axis_W_per_m_K": {"a": 5.1, "b": 5.1, "c": 3.8}, "isotopically_pure_conductivity_W_per_m_K": 4.7, "conductivity_in_100_nm_grains_W_per_m_K": 3.7, "lattice_thermal_diffusivity_mm2_per_s": 1.4, "isochoric_heat_capacity_MJ_per_m3_K": 3.44, "heat_carriers": {"median_free_path_nm": 16, "median_speed_km_per_s": 2.5, "median_lifetime_ps": 7.4, "percent_of_heat_capacity_that_carries_half_the_heat": 1.7}, "frequency_below_which_heat_is_carried_cm-1": {"50%": 115, "90%": 194}, "percent_of_heat_by_frequency_cm-1": {"0 to 50": 13, "50 to 75": 24, "75 to 100": 11, "100 to 125": 9, "125 to 150": 13, "150 to 175": 16, "175 to 200": 7, "200 to 225": 4, "over 225": 4}, "percent_of_heat_by_branch": {"1": 8, "2": 14, "3": 17, "4": 2, "5": 6, "6": 0, "7 to 66": 52}, "modes_that_carry_the_most_heat": [{"branch": 3, "at": "q = (1/9, 0, 0)", "equivalent_wavevectors": 6, "frequency_cm-1": 52, "speed_km_per_s": 5.9, "lifetime_ps": 21, "percent_of_heat": 8.4}, {"branch": 3, "at": "q = (1/9, 0, 1/5)", "equivalent_wavevectors": 12, "frequency_cm-1": 64, "speed_km_per_s": 5.6, "lifetime_ps": 6.9, "percent_of_heat": 4.1}, {"branch": 2, "at": "q = (1/9, 0, 0)", "equivalent_wavevectors": 6, "frequency_cm-1": 30, "speed_km_per_s": 3.5, "lifetime_ps": 29, "percent_of_heat": 4.0}, {"branch": 3, "at": "q = (0, 0, 1/5)", "equivalent_wavevectors": 2, "frequency_cm-1": 41, "speed_km_per_s": 6.3, "lifetime_ps": 24, "percent_of_heat": 2.9}, {"branch": 5, "at": "q = (1/9, 0, 2/5)", "equivalent_wavevectors": 12, "frequency_cm-1": 91, "speed_km_per_s": 5.1, "lifetime_ps": 7.4, "percent_of_heat": 2.8}, {"branch": 2, "at": "q = (1/9, 0, 1/5)", "equivalent_wavevectors": 12, "frequency_cm-1": 38, "speed_km_per_s": 3.5, "lifetime_ps": 10, "percent_of_heat": 2.3}, {"branch": 15, "at": "q = (2/9, 1/9, 2/5)", "equivalent_wavevectors": 24, "frequency_cm-1": 147, "speed_km_per_s": 2.5, "lifetime_ps": 11, "percent_of_heat": 1.8}, {"branch": 15, "at": "q = (1/3, 0, 1/5)", "equivalent_wavevectors": 12, "frequency_cm-1": 152, "speed_km_per_s": 3.1, "lifetime_ps": 13, "percent_of_heat": 1.6}], "heat_capacity_weighted_anharmonic_linewidth_percent_of_frequency": 2.4, "cubic_forces_at_classical_thermal_displacements_percent_of_harmonic": 18, "four_phonon_percent_of_heat_carrying_phonons_scattering": 18, "tunnelling_percent_of_conductivity": 8}, "ground_state": {"method": "r²SCAN", "program": "dft", "energy_above_hull_meV_per_atom": 18, "magnetic_order": "none"}, "notes_on_the_results": {"notes": ["Its phonons live so long that scattering by electrons, which is left out, may well dominate. So the conductivity may be several times too high, and fall too fast with temperature.", "The conductivity would be 30% higher without four-phonon scattering, and unchanged in the relaxation-time approximation.", "Our own correction for the longest sound waves, which phono3py's mesh samples poorly, gives 10% of the conductivity.", "A separate calculation of its harmonic spectrum, by frozen waves, found no imaginary mode at its own wavevectors."]}, "run_times": {"this_property": ["Drawing of randomly displaced supercells: 1 s on 4 vCPUs (Intel Xeon).", "r²SCAN single point, 52 runs: from 28 s (66 atoms, 3×3×3 k-mesh) to 2.2 min (110 atoms, 36 k-points) on 16 vCPUs, summing to 60 min.", "phono3py and FourPhonon, phonon Boltzmann transport with three-phonon scattering and randomly sampled four-phonon processes, after a fit of force constants to given forces (22 atoms, 405 three-phonon q-points): 3.8 min on 16 vCPUs (AMD EPYC).", "Together these used 17 vCPU-hours."]}}